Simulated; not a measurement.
{"formula": "RbAgH2", "space_group": "I-42d", "property": "relaxed structure and formation energy", "method": {"name": "r²SCAN", "program": "dft", "known_error": "On compounds other than oxides and halides in our tests, it missed measured formation enthalpies by 0.06 eV per atom and volumes by 1.6% on average. Its competing phases and elements may have used any of our builds. Put on one zero, their energies agreed within 0.13 meV per atom in nine of ten, but about one magnetic run in fifty ended in another state."}, "notes": ["A learned potential took the relaxation's first steps, and DFT finished it. No distortion of lower symmetry was looked for, except any that an order of spins or orbitals brings, so the crystal may be unstable against one.", "The hull is built from a list of measured and predicted phases of these elements, in the same method. Most of those were relaxed by a learned potential and then loosely by DFT, which in a few left the potential's cell as it was.", "In our tests the cohesive energies of 22 transition metals missed by 0.4 eV per atom on average, and a compound carries its elements' errors in proportion.", "The formation energy leaves out zero-point energy, which matters with so much hydrogen.", "The formation energy is relative to bcc Rb, fcc Ag and H₂ molecules.", "Our list of phases has no other structure of this formula, so none was compared.", "The gap in r²SCAN is typically 20 to 30% too narrow, by our tests."], "structure": {"cell": {"a": 5.876, "c": 8.097}, "sites": [["Rb", "4a", 0, 0, 0], ["Ag", "4b", 0, 0, 0.5], ["H", "8d", 0.4144, 0.25, 0.125]], "relaxed_in": "r²SCAN", "before_relaxation": {"source": "a calculated one from the Alexandria database", "space_group": "I-42d", "cell": {"a": 5.898, "c": 8.166}, "sites": [["Rb", "4a", 0, 0, 0], ["Ag", "4b", 0, 0, 0.5], ["H", "8d", 0.412, 0.25, 0.125]]}}, "values": {"formation_energy_eV_per_atom": -0.114, "energy_above_hull_meV_per_atom": 15, "cohesive_energy_eV_per_atom": 2.19, "band_gap_eV": 2.84, "gap_is_direct": true, "least_direct_gap_eV": 2.84, "density_g_per_cm3": 4.64, "volume_Å3_per_atom": 17.47, "magnetic_order": "none", "dimensions_of_bonding": 3, "is_polar": false, "nearest_neighbours_Å": {"Ag–H": 1.85, "Rb–H": 3.02}, "neighbours": {"Rb": "8 H (4 at 3.02 and 4 at 3.41 Å)", "Ag": "4 H at 1.85 Å [AgH₄ tetrahedron, angles 107 to 114°]", "H": "2 Ag at 1.85 Å (148° apart) and 4 Rb (2 at 3.02 and 2 at 3.41 Å)"}, "shortest_distances_of_other_pairs_Å": {"Rb–Rb": 3.57, "Rb–Ag": 3.57, "Ag–Ag": 3.57}, "lowest_mixture_of_other_formulas": [{"formula": "RbH", "space_group": "Fm-3m", "share_of_atoms": 0.5, "formation_energy_eV_per_atom": -0.257, "structure_is_from": "the Materials Project"}, {"formula": "Ag", "share_of_atoms": 0.25}, {"formula": "H2", "share_of_atoms": 0.25}], "energy_above_that_mixture_meV_per_atom": 15}, "notes_on_the_results": {"notes": ["Through its 4 H, Ag shares corners with 4 Ag (Ag–H–Ag 148°). That count leaves out Rb.", "The relaxed crystal is itself among the listed phases, one from Alexandria.", "No moments survive from a start with parallel spins.", "The band gap is direct, at Γ."]}, "run_times": {"relaxation_and_ground_state": ["The learned potential PET-MAD, first guess at the structure, which DFT may not use (8 atoms): 11 s on 4 vCPUs (AMD EPYC).", "r²SCAN single point, 2 runs (8 atoms): 7 s (7×7×7 k-mesh) and 12 s (75 k-points, spin-polarised) on 4 vCPUs.", "r²SCAN relaxation (8 atoms, 75 k-points, 5 steps): 9 s on 4 vCPUs (Intel Xeon).", "r²SCAN single point with band energies, 3 runs (8 atoms, 75 k-points): from 5 s (bands at 15 k-points) to 11 s (bands at 59 k-points) on 4 vCPUs, summing to 23 s.", "Together these used 4.1 vCPU-minutes."]}}